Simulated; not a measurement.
{"formula": "Sr3Co2O5Cl2", "space_group": "Imm2", "property": "electric field gradients and quadrupole couplings", "method": {"name": "r²SCAN+U (U = 2.3 eV on Co)", "program": "dft", "known_error": "In our tests on 74 crystals, none a known magnet or with a U, 83 quadrupole couplings lay typically 10% from the measured ones, but small ones can be far off, and in four salts with nearly degenerate d orbitals Fe's Mössbauer splittings were mostly 1.6 to 3 times too large."}, "notes": ["The gradients are for atoms at rest. Vzz is the tensor's principal value of largest size. A coupling is the size of eQVzz/h, for the isotope's tabulated quadrupole moment Q (Stone, IAEA, INDC(NDS)-0833, 2021). A site's number counts its element's sites in the structure's order.", "The gradients are those of the magnetic state, whose order, uneven filling of the orbitals or slight distortion can give a site a gradient or an asymmetry that the structure's symmetry forbids. Where it makes a site's atoms differ, the largest is given. An NQR line leaves out the hyperfine field of that order, which would split it.", "The remaining notes are on the crystal's structure and ground state.", "In our tests on oxides, the gap in r²SCAN with a U missed measured ones by 0.5 eV on average, and was about as often too wide as too narrow.", "r²SCAN+U can choose the wrong magnetic order, or give one to a crystal that really has none.", "With a U, an order of the d orbitals can distort a crystal far more than it really does."], "caution": "Some of these results are doubtful; see the notes after them.", "values": {"sites": {"Sr1": {"Vzz_1e21_V_per_m2": -3.13, "asymmetry": 0.69, "isotope": "87Sr", "quadrupole_coupling_size_MHz": 23.1, "highest_NQR_line_MHz": 3.69}, "Sr2": {"Vzz_1e21_V_per_m2": 1.29, "asymmetry": 0.85, "isotope": "87Sr", "quadrupole_coupling_size_MHz": 9.5, "highest_NQR_line_MHz": 1.49}, "Co": {"Vzz_1e21_V_per_m2": 14.6, "asymmetry": 0.3, "isotope": "59Co", "quadrupole_coupling_size_MHz": 149, "highest_NQR_line_MHz": 31.6}, "O1": {"Vzz_1e21_V_per_m2": 8.91, "asymmetry": 0.78, "isotope": "17O", "quadrupole_coupling_size_MHz": 5.52, "highest_NQR_line_MHz": 1.51}, "O2": {"Vzz_1e21_V_per_m2": 7.88, "asymmetry": 0.25, "isotope": "17O", "quadrupole_coupling_size_MHz": 4.88, "highest_NQR_line_MHz": 1.44}, "O3": {"Vzz_1e21_V_per_m2": 7.88, "asymmetry": 0.54, "isotope": "17O", "quadrupole_coupling_size_MHz": 4.88, "highest_NQR_line_MHz": 1.39}, "Cl": {"Vzz_1e21_V_per_m2": -1.7, "asymmetry": 0.09, "Vzz_axis": "along c", "isotope": "35Cl", "quadrupole_coupling_size_MHz": 3.35, "highest_NQR_line_MHz": 1.68}}}, "structure": {"cell": {"a": 4.075, "b": 23.987, "c": 3.76}, "sites": [["Sr", "2a", 0, 0, 0], ["Sr", "4d", 0, 0.1552, 0.0044], ["Co", "4d", 0, 0.4218, 0.0071], ["O", "2b", 0, 0.5, 0.973], ["O", "4d", 0, 0.0847, 0.5039], ["O", "4d", 0, 0.4076, 0.4985], ["Cl", "4d", 0, 0.2961, 0.0031]], "relaxed_in": "r²SCAN+U (U = 2.3 eV on Co)", "starting_structure": "a measured one from the Crystallography Open Database"}, "ground_state": {"method": "r²SCAN+U", "program": "dft", "energy_above_hull_meV_per_atom": 16, "magnetic_order": "antiferromagnetic"}, "notes_on_the_results": {"notes": ["Among the atoms of Cl, Vzz lies along 2 different directions.", "By Löwdin's projections, Cl's p orbital along the axis of Vzz holds 1.83 electrons, and the two across it 1.81 each on average. These counts move charge from anions to cations, so they compare only between sites with like neighbours, and to about 0.03 electron. In our tests an imbalance of under 0.2 electron followed the gradient poorly.", "Where the asymmetry is near 1, Vzz's sign and axis say little.", "The remaining notes are on the crystal's structure and ground state.", "The crystal's relaxation began in space group I4/mmm with 12 atoms in the primitive cell, and didn't keep that symmetry.", "The electrons with a U may settle in several states, and this is the lowest that a search found in this cell."]}, "run_times": {"this_property": ["r²SCAN+U single point with electric field gradients (24 atoms, 120 k-points, spin-polarised): 1.9 min on 16 vCPUs (AMD EPYC).", "r²SCAN+U single point (24 atoms, 120 k-points, spin-polarised): 1.9 min on 16 vCPUs (AMD EPYC).", "Together these used 61 vCPU-minutes."]}}